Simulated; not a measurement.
{"formula": "Sc2MgMnC", "space_group": "P4/mmm", "property": "orbital make-up of the electronic states", "method": {"name": "r²SCAN, with Löwdin's projections of the states", "program": "our DFT code", "known_error": "In our tests on 61 crystals, our DFT code and VASP agreed within 0.05 eV on a centre and 1 point on a share nine times in ten, but another choice of orbitals often changes a share by 10 to 60% of itself, and typically moves a centre by 0.1 eV, or by 0.3 for an early metal's d and 0.7 for a metal's p."}, "notes": ["Our DFT code projects the states on free atoms' orbitals, made orthogonal by Löwdin's method, and our own script averages over energy, so counts and shares are approximate.", "A shell's centre is the mean energy of the middle 80% of its filled states, over all its element's atoms, and its marks are the means around their 10% and 90% points. Its count includes its share of the bonds, so a formally empty shell has one too.", "Energies are from the Fermi level, and states are counted down to −12 eV, or −17 for Sc 3d and C 2p. A shell may have gaps between its marks, so its centre is a mean and needn't be a level. Weight in a distant band can pull a mark far out, and the centre too.", "Densities of states are of both spins, and are converged to about 5%, except beside narrow peaks and in dips. Those at the Fermi level are averaged over about 0.1 eV, so beside a steep edge they take in its tail.", "The rest of the states lies in shells that aren't named, such as most elements' outer s, or in no orbital, as between the atoms. Most metals' empty p shells aren't projected on, so their neighbours' counts and shares take in part of that weight.", "The d shell of Sc is wide enough to take in part of the neighbours' states, so its weight in the filled states and at the Fermi level can be too high.", "The remaining notes are on the crystal's structure and ground state.", "r²SCAN can give a metal moments that are too large, or that the real one lacks, and can choose the wrong order."], "structure": {"cell": {"a": 4.616, "c": 3.992}, "sites": [["Sc", "2e", 0, 0.5, 0.5], ["Mg", "1a", 0, 0, 0], ["Mn", "1c", 0.5, 0.5, 0], ["C", "1d", 0.5, 0.5, 0.5]], "relaxed_in": "r²SCAN", "starting_structure": "a calculated one from the Alexandria database"}, "values": {"filled_shells": {"Sc 3d": {"electrons_per_atom": 2.0, "centre_eV": -1.59, "lower_mark_eV": -5.0, "upper_mark_eV": -0.2}, "Mn 3d": {"electrons_per_atom": 5.6, "centre_eV": -2.73, "lower_mark_eV": -4.3, "upper_mark_eV": -1.0}, "C 2p": {"electrons_per_atom": 3.6, "centre_eV": -3.02, "lower_mark_eV": -4.8, "upper_mark_eV": -1.3}}, "states_at_the_fermi_level_per_eV_per_atom": 0.6, "mean_states_per_eV_per_atom_in_ranges_from_the_fermi_level": {"−1.5 to 0 eV": 0.65, "−0.3 to 0 eV": 0.62, "0 to 0.3 eV": 0.47, "0 to 1.5 eV": 0.6}, "shares_at_the_fermi_level_percent": {"Sc 3d": 57, "Mn 3d": 18, "C 2p": 3, "the rest": 22}, "states_at_the_fermi_level_per_eV_per_atom_of_its_element": {"Sc 3d": 0.87, "Mn 3d": 0.54, "C 2p": 0.082}}, "ground_state": {"method": "r²SCAN", "program": "our DFT code", "energy_above_hull_meV_per_atom": 23, "magnetic_order": "antiferromagnetic"}, "notes_on_the_results": {"notes": ["Within 1.5 eV of the Fermi level the density of states, per eV and atom and averaged over about 0.1 eV, is highest (1.54) at the upper end of that range. Within 1.5 eV of the Fermi level it is lowest (0.26) at +0.60 eV."]}, "run_times": {"this_property": ["Our DFT code, r²SCAN single point with density of states (10 atoms, 320 k-points, 1,764-point k-mesh for the density of states, spin-polarised): 19 s on 16 vCPUs (AMD EPYC)."]}}